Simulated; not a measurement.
{"formula": "Sr2V2O7", "space_group": "P-1", "property": "surface energy and band edges", "of": {"face": "(0 0 1)", "termination": "O, with O at 0.58 Å and SrO at 0.71 Å beneath it as cut"}, "method": {"name": "r²SCAN on a slab, with HSE06 for the band edges that are marked so", "program": "dft", "known_error": "In our tests on ten faces, ionisation energies were on average 0.4 eV off in HSE06 and 0.8 in r²SCAN, and up to 1.1 and 1.7 too low (MgO), and seven faces' affinities 0.3 and 0.4 eV off on average, and up to 0.9 and 1.2; the surface energy is untested."}, "notes": ["The band edges are the crystal's own, and leave out the face's states in the gap.", "The cut breaks 16.5 Sr–O (2.58 to 2.85 Å) bonds per nm², for the two new faces together.", "The slab is bare and stoichiometric. A learned potential (PET-OMat) chose its cut and starting positions, from which r²SCAN relaxed it, with its middle held. A reconstruction may have been missed.", "The remaining notes are on the crystal's structure and ground state.", "A crystal with this formula and space group has been made, but this one began from another, predicted structure, and needn't have the same arrangement of atoms.", "In our tests on thirteen oxides of pentavalent V, the gap in r²SCAN was from 13% narrower than the measured one to 30% wider, and more often wider."], "caution": "The crystal's structure or ground state is in some doubt; see the notes after the results.", "structure": {"cell": {"a": 6.844, "b": 7.13, "c": 7.233, "alpha": 88.55, "beta": 63.9, "gamma": 84.57}, "sites": [["Sr", "2i", 0.2142, 0.4235, 0.2256], ["Sr", "2i", 0.2486, 0.8496, 0.8225], ["V", "2i", 0.2193, 0.9405, 0.3467], ["V", "2i", 0.3191, 0.3382, 0.7292], ["O", "2i", 0.0319, 0.9031, 0.6233], ["O", "2i", 0.1496, 0.212, 0.9305], ["O", "2i", 0.1827, 0.4378, 0.599], ["O", "2i", 0.2351, 0.7798, 0.1798], ["O", "2i", 0.3848, 0.1087, 0.2311], ["O", "2i", 0.3891, 0.5122, 0.8412], ["O", "2i", 0.448, 0.8088, 0.4254]], "relaxed_in": "r²SCAN", "starting_structure": "a guess, made by putting other elements into another crystal's structure, and relaxing or resizing it with learned potentials", "slab": {"atoms": 66, "thickness_A": 19.5, "surface_cell": {"a": 6.84, "b": 7.13, "gamma": 84.6}}}, "values": {"surface_energy_J_per_m2": 0.58, "ionisation_energy_eV": 6.67, "electron_affinity_eV": 3.46, "ionisation_energy_hse06_eV": 7.42, "electron_affinity_hse06_eV": 2.9, "gap_at_face_eV": 2.88, "filled_surface_states_above_valence_top_eV": 0.33, "tensile_surface_stress_averaged_over_directions_N_per_m": 0.5, "outer_atoms_move_out_from_slab_middle_A": {"O": -0.04}}, "ground_state": {"method": "r²SCAN", "program": "dft", "energy_above_hull_meV_per_atom": 14, "magnetic_order": "none"}, "notes_on_the_results": {"notes": ["The remaining notes are on the crystal's structure and ground state.", "The crystal lies 14 meV per atom above another structure of this formula, in space group P4_1."]}, "run_times": {"this_property": ["The learned potential PET-OMat, first guess at the structure, which DFT may not use (22 atoms): 15 s on 4 vCPUs (AMD EPYC).", "The learned potential PET-OMat, screening and relaxations of candidate slabs, 3 runs (at most 128 atoms): from 2.2 min (1 face) to 11 min (15 faces) on 16 vCPUs, summing to 16 min.", "r²SCAN relaxation in a fixed cell, 6 runs (cell with vacuum): from 17 s (44 atoms, 9 k-points, 6 steps) to 3.8 min (132 atoms, 6 k-points, 12 steps) on 16 vCPUs, summing to 6.8 min.", "r²SCAN single point, 7 runs: from 15 s (44 atoms, 9 k-points, cell with vacuum) to 90 s (132 atoms, 6 k-points, cell with vacuum) on 16 vCPUs, summing to 3.7 min.", "r²SCAN single point, 4 runs: from 10 s (22 atoms, 36 k-points) to 30 s (44 atoms, 4 k-points, cell with vacuum) on 4 vCPUs (AMD EPYC), summing to 69 s.", "r²SCAN single point with band energies, 3 runs (cell with vacuum): from 38 s (66 atoms, 9 k-points, bands at 20 k-points) to 2.2 min (132 atoms, 6 k-points, bands at 17 k-points) on 16 vCPUs (AMD EPYC), summing to 3.5 min.", "r²SCAN single point with band energies (22 atoms, 3×3×3 k-mesh, bands at 1 k-point): 14 s on 4 vCPUs (AMD EPYC).", "HSE06 single point with band energies (22 atoms, 3×3×3 k-mesh, bands at 3 k-points): 30 s on 16 vCPUs (AMD EPYC).", "HSE06 single point, 2 runs (44 atoms, 4 k-points, cell with vacuum): 37 to 40 s each on 16 vCPUs (AMD EPYC).", "Together these used 8.7 vCPU-hours.", "These runs were for 3 cuts of its faces together."]}}